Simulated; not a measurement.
{"formula": "CrPt3", "space_group": "Pm-3m", "property": "relaxed structure and ground state", "method": {"name": "PBEsol", "program": "VASP 6.6.1", "in_general": "The crystal is relaxed with density functional theory in VASP, a plane-wave PAW code, using PBEsol, a GGA functional, with spin. DFT starts from a learned potential's guess (PET-MAD or PET-OMat) where that lies near the starting structure, and from the starting structure too where the guess goes far. A few collinear magnetic orders are tried wherever a moment survives, and the relaxation keeps the starting symmetry unless such an order lowers it. All this is at 0 K, for perfectly ordered crystals, without zero-point energy, spin–orbit coupling, a Hubbard U or long-range dispersion forces. VASP gives the energies, forces and stresses, and our own optimiser moves the atoms and the cell, with the stress corrected for the finite cutoff."}, "values": {"volume_Å3_per_atom": 14.4, "density_g_per_cm3": 18.37, "formation_energy_eV_per_atom": -0.233, "band_gap_eV": 0.0, "magnetic_order": "ferromagnetic", "net_spin_moment_μB_per_formula_unit": 2.65, "largest_atomic_spin_moment_μB": 2.62}, "structure": {"cell": {"a": 3.862}, "sites": [["Cr", "1a", 0, 0, 0], ["Pt", "3c", 0, 0.5, 0.5]], "relaxed_in": "PBEsol", "starting_structure": "a measured one from the Crystallography Open Database", "before_relaxation": {"space_group": "Pm-3m", "cell": {"a": 3.873}, "sites": [["Cr", "1a", 0, 0, 0], ["Pt", "3c", 0, 0.5, 0.5]]}}, "measured": ["Measured at an unlisted temperature: a = 3.873 Å (Bronger and Klemm, Zeitschrift für anorganische und allgemeine Chemie 319, 58, 1962; COD 1524103). The relaxed volume is 0.8% smaller."], "notes_on_the_results": {"notes": ["Relaxed CrPt₃: space group Pm-3m, 4 atoms in the primitive cell, 14.40 Å³ per atom, 18.37 g/cm³", "Neighbours: Cr has 12 Pt at 2.73 Å [cuboctahedron]. Pt has 4 Cr at 2.73 Å and 8 Pt at 2.73 Å [cuboctahedron]. The shortest Cr–Cr distance is 3.86 Å.", "Formation energy: −0.233 eV per atom, from bcc Cr (space group Im-3m) and fcc Pt (space group Fm-3m).", "Magnetism: ferromagnetic, with a net moment of 2.65 μB per formula unit (μ₀M = 0.537 T). The moments within atomic spheres, whose radii are about 0.4 of each atom's shortest bond and so grow with it, are Cr 2.62 μB.", "This is the lowest state found from six collinear starts. On the structure relaxed from parallel spins, rougher runs with fewer k-points give the states these energies in meV per Cr, by the share of Cr–Cr pairs that are opposed: parallel, 0; 1/6 at 3.86 Å, +46; all at 3.86 Å, +83; 1/3 at 3.86 Å, +156. With each relaxed and with the full k-points, the best other state of short period lies 61 meV per Cr higher. An order that turns over less often, as with two layers up and two down, or unevenly, as with one spin in four, lies closer to parallel spins, at +34 meV per Cr with the full k-points, but isn't counted as the best other state. The list leaves out further states, from +179 up.", "Band gap (PBEsol): none, so it is a metal. The density of states at the Fermi level, averaged over about 0.1 eV, is 1.23 per eV per atom. Its spin polarisation is 56%, in favour of the majority spin."]}, "run_times": {"this_calculation": ["VASP, PBEsol single point, 9 runs: from 15 s (4 atoms, 500 k-points, light settings) to 75 s (8 atoms, 250 k-points, spin-polarised, light settings) on 16 vCPUs, summing to 5.8 min.", "VASP, PBEsol single point, 2 runs (16 atoms, spin-polarised): 2.7 min (128 k-points, light settings) and 5.2 min (200 k-points) on 32 vCPUs.", "The learned potential PET-OMat, finite-difference Hessian to precondition DFT's relaxation, 4 runs: from 6 s (8 atoms) to 9 s (16 atoms) on 4 vCPUs (Intel Xeon), summing to 29 s.", "VASP, PBEsol relaxation, 3 runs (spin-polarised, 3 steps): from 81 s (4 atoms, 500 k-points) to 2.5 min (8 atoms, 432 k-points) on 16 vCPUs, summing to 5.5 min.", "VASP, PBEsol relaxation (16 atoms, 98 k-points, spin-polarised, 4 steps): 10 min on 32 vCPUs (AMD EPYC).", "VASP, PBEsol single point with band energies (4 atoms, 2,048 k-points, bands at 85 k-points, spin-polarised): 74 s on 16 vCPUs (Intel Xeon).", "Together these used 13 vCPU-hours."]}}